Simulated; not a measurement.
{"formula": "Y6RhAu5", "space_group": "Immm", "property": "relaxed structure and formation energy", "method": {"name": "r²SCAN", "program": "our DFT code", "known_error": "On alloys and other crystals with few anions or none in our tests, it missed measured formation enthalpies by 0.05 eV per atom and volumes by 1.5% on average. Its competing phases and elements may have used any of our builds. Put on one zero, their energies agreed within 0.13 meV per atom in nine of ten, but about one magnetic run in fifty ended in another state."}, "notes": ["A learned potential took the relaxation's first steps, and DFT finished it. No distortion of lower symmetry was looked for, except any that an order of spins or orbitals brings, so the crystal may be unstable against one.", "The values with spin–orbit coupling rest on a further run, with no atom moved. All the others leave it out. In our tests on six compounds, our DFT code and VASP differed by 0.01 eV per atom on average in the coupling's effect on the formation energy.", "The hull is built from a list of measured and predicted phases of these elements, in the same method. Most of those were relaxed by a learned potential and then loosely by DFT, which in a few left the potential's cell as it was.", "In our tests the cohesive energies of 22 transition metals missed by 0.4 eV per atom on average, and a compound carries its elements' errors in proportion.", "The states at the Fermi level are averaged over about 0.1 eV.", "A label such as Y1 counts that element's sites, in the structure's order.", "The formation energy is relative to hcp Y (ferromagnetic in r²SCAN, unlike the real metal; the moments lower that metal by about 40 meV per Y atom), fcc Rh and fcc Au.", "Our list of phases has no other structure of this formula, so none was compared."], "structure": {"cell": {"a": 5.021, "b": 7.166, "c": 15.043}, "sites": [["Y", "4g", 0, 0.2423, 0], ["Y", "8l", 0, 0.2542, 0.3364], ["Rh", "2b", 0, 0.5, 0.5], ["Au", "2c", 0.5, 0.5, 0], ["Au", "4i", 0, 0, 0.1673], ["Au", "4j", 0.5, 0, 0.3355]], "relaxed_in": "r²SCAN", "before_relaxation": {"source": "a calculated one from the Alexandria database", "space_group": "Immm", "cell": {"a": 5.054, "b": 7.198, "c": 15.155}, "sites": [["Y", "4g", 0, 0.2418, 0], ["Y", "8l", 0, 0.2544, 0.3369], ["Rh", "2b", 0, 0.5, 0.5], ["Au", "2c", 0.5, 0.5, 0], ["Au", "4i", 0, 0, 0.1693], ["Au", "4j", 0.5, 0, 0.3347]]}}, "values": {"formation_energy_eV_per_atom": -0.898, "energy_above_hull_meV_per_atom": 45, "cohesive_energy_eV_per_atom": 4.84, "band_gap_eV": 0.0, "states_at_fermi_level_per_eV_per_atom": 0.61, "unenhanced_sommerfeld_coefficient_mJ_per_K2_per_mol_of_atoms": 1.45, "density_g_per_cm3": 9.95, "volume_Å3_per_atom": 22.55, "magnetic_order": "none", "formation_energy_with_spin_orbit_eV_per_atom": -0.92, "band_gap_with_spin_orbit_eV": 0.0, "states_at_fermi_level_with_spin_orbit_per_eV_per_atom": 0.58, "dimensions_of_bonding": 3, "is_polar": false, "nearest_neighbours_Å": {"Y–Rh": 3.03, "Y–Au": 3.06}, "neighbours": {"Y1": "2 Rh at 3.05 Å, 6 Au (2 at 3.06, 2 at 3.09 and 2 at 3.12 Å) and 6 Y (1 at 3.47, 4 at 3.52 and 1 at 3.69 Å)", "Y2": "1 Rh at 3.03 Å, 7 Au at 3.06 to 3.13 Å and 6 Y (3 at 3.52, 2 at 3.62 and 1 at 3.64 Å)", "Rh": "8 Y (4 at 3.03 and 4 at 3.05 Å) and 6 Au (4 at 3.55 and 2 at 3.58 Å)", "Au1": "8 Y (4 at 3.06 and 4 at 3.12 Å), 4 Au at 3.53 Å and 2 Rh at 3.58 Å", "Au2": "8 Y (2 at 3.06, 4 at 3.07 and 2 at 3.13 Å), 2 Rh at 3.55 Å and 4 Au (2 at 3.56 and 2 at 3.58 Å)", "Au3": "8 Y (2 at 3.09, 4 at 3.10 and 2 at 3.13 Å) and 6 Au (2 at 3.53, 2 at 3.56 and 2 at 3.58 Å)"}, "lowest_mixture_of_other_formulas": [{"formula": "YAu", "space_group": "Cmcm", "share_of_atoms": 0.833, "formation_energy_eV_per_atom": -0.957, "structure_is_from": "the Materials Project"}, {"formula": "YRh", "space_group": "Pm-3m", "share_of_atoms": 0.167, "formation_energy_eV_per_atom": -0.874, "structure_is_from": "the Materials Project"}], "energy_above_that_mixture_meV_per_atom": 45}, "notes_on_the_results": {"notes": ["No lower state came from starting with parallel spins."]}, "run_times": {"relaxation_and_ground_state": ["The learned potential PET-MAD, first guess at the structure, which DFT may not use (12 atoms): 13 s on 4 vCPUs (Intel Xeon).", "Our DFT code, r²SCAN single point, 5 runs (12 atoms): from 9 s (135 k-points, light settings) to 21 s (320 k-points) on 4 vCPUs (AMD EPYC), summing to 83 s.", "Our DFT code, r²SCAN relaxation, 2 runs (12 atoms, 4 steps): 11 s (144 k-points) and 12 s (320 k-points) on 16 vCPUs (AMD EPYC).", "Our DFT code, r²SCAN single point with band energies (12 atoms, 160 k-points, bands at 162 k-points): 13 s on 16 vCPUs (AMD EPYC).", "Our DFT code, r²SCAN single point with density of states (12 atoms, 72 k-points, 576-point k-mesh for the density of states): 13 s on 16 vCPUs (AMD EPYC).", "Our DFT code, r²SCAN+SOC single point with density of states (12 atoms, 72 k-points, 576-point k-mesh for the density of states): 31 s on 16 vCPUs (AMD EPYC).", "Together these used 28 vCPU-minutes."]}}